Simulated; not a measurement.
{"formula": "Na2SrMg(PO4)2", "space_group": "C2/c", "property": "phonon spectrum", "method": {"name": "harmonic phonons by finite displacements in r²SCAN", "program": "The DFT code for the forces and phonopy 4.13 for the interpolation, with our own scripts for the force constants and sums", "known_error": "In our tests of r²SCAN on insulators without moments, the highest optical frequency at Γ, without any longitudinal shift, was typically 1.3% from the measured one (91 crystals) and the entropy at 298 K 1.2% (62), with nine in ten within about 6 and 4%, but one soft polar mode was 30% too low."}, "notes": ["The force constants are from frozen waves at 6 distinct wavevectors, on a superlattice that is at least 10 Å across.", "The LO–TO splitting is from Born charges and ε∞ found by perturbation theory with r²SCAN.", "The sums over the modes are given whether or not the crystal survives to each temperature, and leave out anharmonicity and thermal expansion.", "An instability between the calculated wavevectors could be missed, as could a weak one to a uniform strain.", "The Debye temperature is that of a Debye spectrum with the same mean frequency, and can lie far from the usual one, which rests on the sound waves.", "The dispersion's lines are in the reciprocal axes of the conventional cell, and run from Γ up to the wave that doubles the primitive cell. A point with * is interpolated, which is least sure for the lowest branches, and can make a real mode imaginary. At ζ = 0 the longitudinal modes have their shift for that direction.", "Wavevectors q are in the reciprocal axes of the conventional cell.", "The remaining notes are on the crystal's structure and ground state.", "The gap in r²SCAN is typically 20 to 30% too narrow, by our tests."], "structure": {"cell": {"a": 9.068, "b": 5.297, "c": 13.475, "beta": 89.94}, "sites": [["Na", "8f", 0.1674, 0.4767, 0.4111], ["Sr", "4e", 0, 0.9408, 0.25], ["Mg", "4a", 0, 0, 0], ["P", "8f", 0.1672, 0.4798, 0.1328], ["O", "8f", 0.0711, 0.2464, 0.1093], ["O", "8f", 0.1012, 0.2878, 0.5788], ["O", "8f", 0.1726, 0.4674, 0.7437], ["O", "8f", 0.1764, 0.065, 0.909]], "relaxed_in": "r²SCAN", "starting_structure": "a calculated one from the Open Quantum Materials Database"}, "values": {"has_imaginary_modes": false, "highest_frequency_cm-1": 1176, "optical_frequencies_at_gamma_cm-1": [51, 68, 94, 97, 102, 104, 107, 115, 122, 128, 129, 131, 143, 145, 149, 151, 155, 155, 158, 161, 161, 166, 170, 171, 179, 180, 186, 192, 193, 207, 211, 213, 214, 224, 226, 235, 248, 269, 280, 318, 324, 326, 333, 386, 405, 409, 422, 426, 427, 430, 433, 437, 440, 557, 564, 568, 570, 571, 575, 578, 582, 586, 592, 596, 602, 982, 984, 985, 986, 1000, 1001, 1013, 1014, 1017, 1020, 1030, 1032, 1103, 1133, 1134, 1176], "frequencies_at_zone_boundary_cm-1": {"q = (0, 0, 1/2)": [43, 43, 48, 48, 78, 78, 86, 86, 104, 104, 111, 111, 128, 128, 145, 145, 146, 146, 152, 152, 159, 159, 161, 161, 170, 170, 173, 173, 185, 185, 200, 200, 209, 209, 217, 217, 231, 231, 246, 246, 280, 280, 321, 321, 330, 330, 407, 407, 425, 425, 427, 427, 434, 434, 439, 439, 566, 566, 570, 570, 576, 576, 581, 581, 594, 594, 602, 602, 984, 984, 986, 986, 1001, 1001, 1013, 1013, 1020, 1020, 1032, 1032, 1134, 1134, 1176, 1176], "q = (1/2, 1/2, 1/2)": [50, 65, 82, 90, 100, 108, 114, 118, 124, 129, 133, 135, 138, 147, 152, 154, 162, 164, 167, 168, 170, 179, 184, 188, 191, 191, 196, 202, 215, 216, 219, 223, 227, 233, 236, 240, 242, 248, 250, 254, 255, 264, 315, 317, 323, 331, 354, 368, 392, 399, 413, 420, 423, 440, 451, 463, 556, 559, 568, 568, 569, 582, 583, 588, 588, 591, 596, 606, 971, 972, 975, 978, 1003, 1014, 1024, 1031, 1048, 1053, 1081, 1103, 1107, 1108, 1132, 1144], "q = (1/2, 1/2, 0)": [54, 62, 83, 89, 100, 111, 111, 115, 121, 121, 136, 138, 142, 146, 150, 160, 161, 164, 165, 169, 176, 177, 177, 179, 192, 195, 198, 201, 213, 219, 222, 228, 228, 234, 235, 239, 244, 247, 250, 252, 257, 258, 314, 317, 324, 331, 352, 369, 390, 400, 412, 421, 425, 440, 451, 462, 554, 557, 568, 570, 574, 576, 583, 588, 589, 593, 595, 607, 970, 972, 975, 978, 1003, 1014, 1024, 1031, 1047, 1059, 1073, 1098, 1108, 1114, 1131, 1144], "q = (1, 0, 1/2)": [65, 65, 84, 84, 100, 100, 119, 119, 133, 133, 136, 136, 149, 149, 155, 155, 158, 158, 162, 162, 179, 179, 186, 186, 197, 197, 205, 205, 220, 220, 222, 222, 229, 229, 239, 239, 243, 243, 252, 252, 263, 263, 313, 313, 342, 342, 344, 344, 412, 412, 419, 419, 434, 434, 446, 446, 562, 562, 563, 563, 571, 571, 587, 587, 588, 588, 603, 603, 972, 972, 976, 976, 1000, 1000, 1026, 1026, 1056, 1056, 1099, 1099, 1103, 1103, 1137, 1137], "q = (1, 0, 0)": [66, 71, 74, 81, 103, 105, 118, 121, 127, 133, 134, 135, 145, 150, 153, 157, 161, 162, 162, 163, 175, 175, 182, 188, 194, 208, 209, 212, 213, 218, 222, 223, 228, 230, 233, 242, 246, 249, 252, 254, 257, 257, 312, 314, 336, 339, 345, 350, 408, 419, 420, 421, 434, 435, 437, 453, 556, 560, 566, 567, 569, 575, 581, 586, 591, 592, 599, 605, 972, 974, 975, 977, 1000, 1000, 1026, 1026, 1055, 1062, 1087, 1095, 1108, 1111, 1135, 1138]}, "dispersion_cm-1": {"(ζ, 0, 0)": {"ζ = 0": [0, 0, 0, 51, 68, 97, 102, 104, 107, 108, 115, 122, 128, 129, 131, 143, 145, 149, 151, 155, 158, 159, 161, 166, 168, 170, 179, 180, 186, 191, 193, 207, 211, 213, 214, 214, 224, 226, 235, 248, 269, 280, 318, 324, 333, 378, 399, 405, 415, 422, 426, 427, 433, 434, 437, 440, 557, 564, 568, 571, 575, 578, 579, 582, 590, 591, 596, 602, 983, 984, 985, 986, 1000, 1001, 1013, 1014, 1019, 1020, 1032, 1103, 1129, 1133, 1134, 1176], "ζ = 1/2*": [58, 65, 76, 76, 88, 100, 107, 118, 123, 126, 128, 136, 136, 141, 142, 152, 154, 159, 163, 167, 172, 175, 178, 182, 183, 188, 190, 193, 203, 203, 207, 209, 212, 213, 214, 220, 231, 236, 239, 241, 261, 264, 318, 320, 343, 364, 369, 377, 411, 417, 424, 426, 430, 436, 439, 447, 556, 559, 561, 569, 576, 578, 582, 583, 590, 590, 597, 606, 974, 976, 979, 981, 1000, 1001, 1023, 1024, 1035, 1043, 1066, 1100, 1118, 1119, 1136, 1155], "ζ = 1": [66, 71, 74, 81, 103, 105, 118, 121, 127, 133, 134, 135, 145, 150, 153, 157, 161, 162, 162, 163, 175, 175, 182, 188, 194, 208, 209, 212, 213, 218, 222, 223, 228, 230, 233, 242, 246, 249, 252, 254, 257, 257, 312, 314, 336, 339, 345, 350, 408, 419, 420, 421, 434, 435, 437, 453, 556, 560, 566, 567, 569, 575, 581, 586, 591, 592, 599, 605, 972, 974, 975, 977, 1000, 1000, 1026, 1026, 1055, 1062, 1087, 1095, 1108, 1111, 1135, 1138]}, "(0, ζ, 0)": {"ζ = 0": [0, 0, 0, 51, 68, 94, 97, 102, 104, 107, 115, 122, 128, 129, 136, 143, 147, 149, 151, 155, 155, 158, 161, 161, 166, 170, 171, 180, 186, 192, 193, 200, 207, 213, 214, 224, 224, 234, 235, 248, 269, 280, 324, 326, 333, 386, 395, 406, 409, 423, 426, 427, 430, 434, 437, 440, 557, 564, 568, 570, 575, 575, 578, 586, 591, 596, 596, 602, 982, 985, 985, 986, 1000, 1001, 1013, 1014, 1017, 1029, 1030, 1103, 1117, 1133, 1144, 1176], "ζ = 1/2*": [63, 74, 90, 99, 102, 110, 118, 123, 130, 131, 139, 142, 144, 151, 153, 157, 159, 164, 167, 175, 178, 181, 184, 186, 189, 195, 197, 203, 211, 213, 214, 220, 220, 225, 230, 230, 235, 238, 238, 246, 253, 257, 322, 324, 332, 338, 354, 360, 399, 405, 413, 419, 430, 441, 441, 455, 555, 560, 566, 567, 574, 576, 582, 584, 590, 598, 598, 605, 971, 973, 975, 976, 1016, 1022, 1026, 1030, 1038, 1051, 1086, 1100, 1106, 1108, 1132, 1136], "ζ = 1": [66, 71, 74, 81, 103, 105, 118, 121, 127, 133, 134, 135, 145, 150, 153, 157, 161, 162, 162, 163, 175, 175, 182, 188, 194, 208, 209, 212, 213, 218, 222, 223, 228, 230, 233, 242, 246, 249, 252, 254, 257, 257, 312, 314, 336, 339, 345, 350, 408, 419, 420, 421, 434, 435, 437, 453, 556, 560, 566, 567, 569, 575, 581, 586, 591, 592, 599, 605, 972, 974, 975, 977, 1000, 1000, 1026, 1026, 1055, 1062, 1087, 1095, 1108, 1111, 1135, 1138]}, "(0, 0, ζ)": {"ζ = 0": [0, 0, 0, 51, 68, 94, 97, 104, 104, 107, 115, 122, 128, 129, 131, 143, 145, 149, 151, 155, 155, 158, 161, 164, 166, 170, 173, 179, 180, 186, 193, 198, 207, 211, 213, 214, 226, 235, 248, 262, 269, 280, 318, 324, 328, 333, 405, 409, 422, 426, 427, 428, 433, 436, 437, 440, 564, 568, 568, 571, 575, 578, 581, 582, 591, 596, 601, 602, 984, 985, 985, 986, 1000, 1001, 1013, 1014, 1020, 1021, 1031, 1032, 1133, 1134, 1176, 1176], "ζ = 1/4*": [24, 25, 41, 51, 64, 89, 90, 101, 105, 106, 116, 120, 120, 133, 136, 136, 145, 149, 149, 154, 158, 159, 163, 167, 167, 172, 173, 176, 182, 186, 197, 199, 208, 210, 213, 216, 223, 239, 246, 252, 275, 280, 319, 323, 328, 332, 406, 408, 423, 426, 427, 427, 433, 435, 438, 440, 565, 567, 569, 571, 575, 577, 581, 582, 592, 596, 602, 602, 984, 985, 986, 986, 1001, 1001, 1013, 1014, 1020, 1021, 1031, 1032, 1133, 1134, 1176, 1176], "ζ = 1/2": [43, 43, 48, 48, 78, 78, 86, 86, 104, 104, 111, 111, 128, 128, 145, 145, 146, 146, 152, 152, 159, 159, 161, 161, 170, 170, 173, 173, 185, 185, 200, 200, 209, 209, 217, 217, 231, 231, 246, 246, 280, 280, 321, 321, 330, 330, 407, 407, 425, 425, 427, 427, 434, 434, 439, 439, 566, 566, 570, 570, 576, 576, 581, 581, 594, 594, 602, 602, 984, 984, 986, 986, 1001, 1001, 1013, 1013, 1020, 1020, 1032, 1032, 1134, 1134, 1176, 1176]}}, "density_of_states": {"bin_width_cm-1": 100, "percent_of_modes": [6, 28, 17, 7, 9, 13, 1, 0, 0, 5, 9, 5]}, "mean_frequency_cm-1": 433, "mean_frequency_by_element_cm-1": {"Na": 182, "Sr": 126, "Mg": 331, "P": 652, "O": 491}, "debye_temperature_of_the_mean_frequency_K": 830, "widest_gap_cm-1": 362, "branch_groups": [{"branches": 42, "range_cm-1": [0, 280], "kinetic_energy_percent": {"O": 47, "Na": 28, "Sr": 14}}, {"branches": 14, "range_cm-1": [312, 464], "kinetic_energy_percent": {"O": 62, "Mg": 34}}, {"branches": 12, "range_cm-1": [553, 608], "kinetic_energy_percent": {"O": 72, "P": 25}}, {"branches": 4, "range_cm-1": [970, 986], "kinetic_energy_percent": {"O": 97}}, {"branches": 12, "range_cm-1": [1000, 1176], "kinetic_energy_percent": {"O": 59, "P": 41}}], "zero_point_energy_meV_per_atom": 80.4, "vibrational_free_energy_meV_per_atom": {"50 K": 80, "100 K": 79, "200 K": 69, "298 K": 53, "600 K": -31, "1000 K": -195}, "vibrational_entropy_J_per_K_mol_atoms": {"50 K": 1.2, "100 K": 5.0, "200 K": 12.8, "298 K": 19.2, "600 K": 33.2, "1000 K": 45.0}, "isochoric_heat_capacity_J_per_K_mol_atoms": {"50 K": 3.0, "100 K": 8.3, "200 K": 14.3, "298 K": 17.6, "600 K": 22.1, "1000 K": 23.8}, "isochoric_specific_heat_at_298_K_J_per_g_K": 0.707, "mean_on_site_force_constant_N_per_m": {"Na": 50, "Sr": 104, "Mg": 172, "P": 1042, "O": 333}, "rms_displacement_along_one_axis_at_298_K_Å": {"Na": 0.116, "Sr": 0.095, "Mg": 0.075, "P": 0.067, "O": 0.102}, "rms_displacement_along_one_axis_at_0_K_Å": {"Na": 0.067, "Sr": 0.043, "Mg": 0.049, "P": 0.04, "O": 0.061}, "rms_displacement_by_axis_at_298_K_Å": {"Na": {"a": 0.124, "b": 0.119, "c": 0.103}, "Sr": {"a": 0.116, "b": 0.093, "c": 0.072}, "Mg": {"a": 0.074, "b": 0.075, "c": 0.074}, "P": {"a": 0.068, "b": 0.067, "c": 0.067}, "O": {"a": 0.108, "b": 0.101, "c": 0.097}}}, "ground_state": {"method": "r²SCAN", "program": "dft", "energy_above_hull_meV_per_atom": 0, "magnetic_order": "none"}, "notes_on_the_results": {"notes": ["The optical frequencies at Γ are without the shift of the longitudinal modes, which takes none above the highest.", "The zone's boundary is listed only where a wave doubles the cell. The softest mode there has 43% of its kinetic energy on Sr, 29% on O, 13% on P and 11% on Na, and moves the atoms mostly along a. Sr moves furthest."]}, "run_times": {"this_property": ["r²SCAN single point, 199 runs: from 8 s (28 atoms, 64 k-points) to 34 s (56 atoms, 32 k-points) on 16 vCPUs (AMD EPYC), summing to 72 min.", "r²SCAN DFPT permittivity and Born charges with their ground state (28 atoms, 32 k-points, further k-points of its own for the field's response): 20 s on 16 vCPUs (AMD EPYC).", "phonopy, phonon spectrum and thermal properties from given force constants (28 atoms): 9 s on 4 vCPUs (AMD EPYC).", "phonopy, phonon density of states from given force constants (28 atoms): 4 s on 4 vCPUs (AMD EPYC).", "phonopy, phonon dispersion from given force constants (28 atoms): 2 s on 4 vCPUs (AMD EPYC).", "Together these used 19 vCPU-hours."]}}